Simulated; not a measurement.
{"formula": "WSeS", "space_group": "P-6m2", "property": "point defect", "of": {"defect": "Se vacancy"}, "method": {"name": "r²SCAN+rVV10 supercell at one k-point, searched from several starting structures in PBEsol, corrected for its size, and set against HSE06's band edges", "program": "VASP 6.6.1, with our DFT code for the band edges and the permittivity, and pydefect 0.10.1 for the correction", "known_error": "Seven anion vacancies' levels were 0.6 eV from measured ones on average; formation energies were 0.5 eV off for Schottky and Frenkel pairs, nearly all in halides, and a like calculation of neutral oxygen vacancies was 0.8 eV off."}, "notes": ["Charges from +2 to −2 were calculated, in a supercell of 54 atoms whose images lie 9.7 Å apart. There, at one mean-value k-point, away from Γ, VASP relaxed nine defect structures with PBEsol, and then, with r²SCAN+rVV10, the best at each charge that the defect held. A relaxation stops, often at its first step in the second functional, once it is predicted to gain under 4 meV more in the first or 8 meV in the second, and that gain is counted. One that runs out of steps may have up to 50 meV left. The size correction (after Kumagai and Oba) uses a static permittivity of 6.0 to 14.1 by axis.", "The remaining notes are on the crystal's structure and ground state.", "With spin–orbit coupling a gap in r²SCAN+rVV10 is usually too narrow, so it needn't be nearer the real one than the gap without."], "caution": "Some of these results are doubtful; see the notes after them.", "values": {"host_band_gap_eV": 1.18, "stable_charges": [0], "transition_levels": [], "formation_energy_with_fermi_level_at_valence_band_top_eV": {"0": 1.84, "-1": 3.29, "-2": 5.07}, "formation_energy_with_fermi_level_in_mid_gap_eV": 1.84, "growth_for_these_energies": {"favours_the_defect": "most", "chemical_potentials_from_elements_at_0_K_eV": {"Se": -0.92}, "in_equilibrium_with": ["the phases into which the crystal would decompose, in its place", "elemental W", "solid WSe₂ from the Materials Project"]}, "opposite_growth": {"chemical_potentials_from_elements_at_0_K_eV": {"Se": 0.0}, "in_equilibrium_with": ["the phases into which the crystal would decompose, in its place", "elemental Se"], "adds_to_formation_energy_eV": 0.92}}, "structure": {"cell": {"a": 3.232, "c": 12.826}, "sites": [["W", "1a", 0, 0, 0], ["W", "1d", "1/3", "2/3", 0.5], ["Se", "2g", 0, 0, 0.3682], ["S", "2h", "1/3", "2/3", 0.1203]], "relaxed_in": "r²SCAN+rVV10", "starting_structure": "a calculated one from the Alexandria database"}, "ground_state": {"method": "r²SCAN+rVV10", "program": "our DFT code", "energy_above_hull_meV_per_atom": 13, "magnetic_order": "none"}, "notes_on_the_results": {"notes": ["Aligned by the mean electrostatic potential, HSE06's valence-band top lies 0.21 eV below r²SCAN+rVV10's, and its conduction-band bottom 0.10 eV above r²SCAN+rVV10's, whose gap is 0.87 eV with the supercell's settings. These values leave out spin–orbit coupling, which narrows the ground state's gap by 0.11 eV. Unless it is said below, a deep level stays put while those edges move, so its depth changes by that edge's shift.", "The defect is neutral at every Fermi level, with no level in the gap. No negative state was found to be stable in the gap (though the crossing (0/−1) lies only 0.28 eV inside the conduction band).", "At a charge of 0, its 3 nearest W (at first 2.52 Å away) move about 0.05 Å inwards.", "These energies put the crystal 13 meV per atom above its competing phases of other formulas, which is within the functional's error, so it is taken as level with them, which narrows the chemical potentials' range or fixes them.", "At a charge of −2, where it isn't stable, the last carriers may be the band's own, which only so small a cell holds near the defect.", "The remaining notes are on the crystal's structure and ground state.", "The crystal's relaxation began in space group P3m1 with 6 atoms in the primitive cell, and ended within 0.03 Å of the higher symmetry of space group P-6m2.", "At its size, the gap in r²SCAN+rVV10 is typically 20 to 40% too narrow, by our tests, and can be under half the real one."]}, "run_times": {"this_property": ["Our DFT code, r²SCAN single point, 2 runs (6 atoms): 5 s (98 k-points) and 6 s (432 k-points) on 4 vCPUs (AMD EPYC).", "Our DFT code, r²SCAN single point with band energies, 3 runs (6 atoms): from 6 s (243 k-points, bands at 4 k-points) to 14 s (300 k-points, bands at 124 k-points) on 4 vCPUs (AMD EPYC), summing to 28 s.", "Our DFT code, HSE06 single point with band energies (6 atoms, 243 k-points, bands at 1 k-point): 45 s on 16 vCPUs (AMD EPYC).", "Our DFT code, HSE06 single point (6 atoms, 243 k-points): 25 s on 16 vCPUs (AMD EPYC).", "Our DFT code, r²SCAN DFPT Γ-point phonons, permittivity and Born charges with their ground state (6 atoms, 300 k-points, further k-points of its own for the field's response): 20 s on 16 vCPUs (AMD EPYC).", "pydefect, finite-size charge corrections, 9 runs: 2 to 3 s each on 4 vCPUs, summing to 19 s.", "Its runs, timed or not, include those on the perfect crystal, and any on an element, but not those behind its hull of competing phases."]}}